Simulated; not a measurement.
{"formula": "Y2OS", "space_group": "P4/nmm", "property": "orbital make-up of the electronic states", "method": {"name": "r²SCAN, with Löwdin's projections of the states", "program": "our DFT code", "known_error": "In our tests on 61 crystals, our DFT code and VASP agreed within 0.05 eV on a centre and 1 point on a share nine times in ten, but another choice of orbitals often changes a share by 10 to 60% of itself, and typically moves a centre by 0.1 eV, or by 0.3 for an early metal's d and 0.7 for a metal's p."}, "notes": ["Our DFT code projects the states on free atoms' orbitals, made orthogonal by Löwdin's method, and our own script averages over energy, so counts and shares are approximate.", "A shell's centre is the mean energy of the middle 80% of its filled states, over all its element's atoms, and its marks are the means around their 10% and 90% points. Its count includes its share of the bonds, so a formally empty shell has one too.", "What a shell has below the lowest energy that is counted, as in the 2s bands of N, O and F, is left out, so its count can be short.", "Energies are from the Fermi level, and states are counted down to −12 eV. A shell may have gaps between its marks, so its centre is a mean and needn't be a level. Weight in a distant band can pull a mark far out, and the centre too.", "Densities of states are of both spins, and are converged to about 5%, except beside narrow peaks and in dips. Those at the Fermi level are averaged over about 0.1 eV, so beside a steep edge they take in its tail.", "The rest of the states lies in shells that aren't named, such as most elements' outer s, or in no orbital, as between the atoms. Most metals' empty p shells aren't projected on, so their neighbours' counts and shares take in part of that weight.", "The d shell of Y is wide enough to take in part of the neighbours' states, so its weight in the filled states and at the Fermi level can be too high."], "caution": "The crystal's structure or ground state is in some doubt; see the notes after the results.", "structure": {"origin_choice": 2, "cell": {"a": 3.896, "c": 10.857}, "sites": [["Y", "2c", 0.25, 0.25, 0.0992], ["Y", "2c", 0.25, 0.25, 0.6127], ["O", "2a", 0.75, 0.25, 0], ["S", "2c", 0.25, 0.25, 0.3626]], "relaxed_in": "r²SCAN", "starting_structure": "a calculated one from the Alexandria database"}, "values": {"filled_shells": {"Y 4d": {"electrons_per_atom": 1.7, "centre_eV": -3.38, "lower_mark_eV": -6.2, "upper_mark_eV": -0.3}, "O 2p": {"electrons_per_atom": 4.9, "centre_eV": -5.29, "lower_mark_eV": -6.3, "upper_mark_eV": -4.1}, "S 3p": {"electrons_per_atom": 4.6, "centre_eV": -5.24, "lower_mark_eV": -6.2, "upper_mark_eV": -4.5}}, "states_at_the_fermi_level_per_eV_per_atom": 0.14, "mean_states_per_eV_per_atom_in_ranges_from_the_fermi_level": {"−1.5 to 0 eV": 0.33, "−0.3 to 0 eV": 0.37, "0 to 0.3 eV": 0.089, "0 to 1.5 eV": 0.37}, "shares_at_the_fermi_level_percent": {"Y 4d": 61, "O 2p": 6, "S 3p": 1, "the rest": 31}, "states_at_the_fermi_level_per_eV_per_atom_of_its_element": {"Y 4d": 0.17, "O 2p": 0.033, "S 3p": 0.008}}, "ground_state": {"method": "r²SCAN", "program": "our DFT code", "energy_above_hull_meV_per_atom": 90, "magnetic_order": "none"}, "notes_on_the_results": {"notes": ["Within 1.5 eV of the Fermi level the density of states, per eV and atom and averaged over about 0.1 eV, is highest (0.79) at −0.45 eV. It stays above half of that from −0.62 to −0.18 eV. Within 1.5 eV of the Fermi level it is lowest (0.027) at the lower end of that range.", "The remaining notes are on the crystal's structure and ground state.", "The ground state's bands, in r²SCAN, touch or overlap only slightly, and that functional can close a real gap."]}, "run_times": {"this_property": ["Our DFT code, r²SCAN single point with density of states (8 atoms, 324 k-points, 1,734-point k-mesh for the density of states): 10 s on 16 vCPUs (AMD EPYC)."]}}